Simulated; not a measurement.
{"formula": "NbFeB2", "space_group": "Pnma", "property": "electric field gradients and quadrupole couplings", "method": {"name": "r²SCAN", "program": "dft", "known_error": "In our tests on 74 crystals, none a known magnet or with a U, 83 quadrupole couplings lay typically 10% from the measured ones, but small ones can be far off, and in four salts with nearly degenerate d orbitals Fe's Mössbauer splittings were mostly 1.6 to 3 times too large."}, "notes": ["The gradients are for atoms at rest. Vzz is the tensor's principal value of largest size. A coupling is the size of eQVzz/h, for the isotope's tabulated quadrupole moment Q (Stone, IAEA, INDC(NDS)-0833, 2021). A site's number counts its element's sites in the structure's order.", "The gradients are those of the magnetic state, whose order, uneven filling of the orbitals or slight distortion can give a site a gradient or an asymmetry that the structure's symmetry forbids. Where it makes a site's atoms differ, the largest is given. An NQR line leaves out the hyperfine field of that order, which would split it.", "The remaining notes are on the crystal's structure and ground state.", "r²SCAN puts the magnetic metals Cr, Fe and Co too low in energy beside many of their compounds, so one that has been made can seem unstable, most of all where that element is among its competing phases.", "r²SCAN can give a metal moments that are too large, or that the real one lacks, and can choose the wrong order."], "caution": "Some of these results are doubtful; see the notes after them.", "structure": {"cell": {"a": 6.159, "b": 3.077, "c": 8.272}, "sites": [["Nb", "4c", 0.1352, 0.25, 0.1345], ["Fe", "4c", 0.4911, 0.25, 0.891], ["B", "4c", 0.165, 0.25, 0.8308], ["B", "4c", 0.2493, 0.25, 0.4231]], "relaxed_in": "r²SCAN", "starting_structure": "a calculated one, made by putting other elements into a structure from the Materials Project or the Crystallography Open Database and relaxing it with the learned potential PET-OMat"}, "values": {"sites": {"Nb": {"Vzz_1e21_V_per_m2": 4.24, "asymmetry": 1.0, "isotope": "93Nb", "quadrupole_coupling_size_MHz": 32.8, "highest_NQR_line_MHz": 5.0}, "Fe": {"Vzz_1e21_V_per_m2": 3.19, "asymmetry": 0.75}, "B1": {"Vzz_1e21_V_per_m2": -0.43, "asymmetry": 0.98, "isotope": "11B", "quadrupole_coupling_size_MHz": 0.426, "highest_NQR_line_MHz": 0.245}, "B2": {"Vzz_1e21_V_per_m2": 0.17, "asymmetry": 0.01, "Vzz_axis": "at 77° to its shortest bond (to B)", "isotope": "11B", "quadrupole_coupling_size_MHz": 0.167, "highest_NQR_line_MHz": 0.083}}}, "ground_state": {"method": "r²SCAN", "program": "dft", "energy_above_hull_meV_per_atom": 12, "magnetic_order": "antiferromagnetic"}, "notes_on_the_results": {"notes": ["By Löwdin's projections, B1's p orbital along the axis of Vzz holds 0.97 electrons, and the two across it 0.87 each on average; B2's p orbital along the axis of Vzz holds 0.92 electrons, and the two across it 0.91 each on average. These counts move charge from anions to cations, so they compare only between sites with like neighbours, and to about 0.03 electron. In our tests an imbalance of under 0.2 electron followed the gradient poorly.", "At Nb and Fe, a coarser mesh of k-points may change the gradient by up to a quarter, or by 0.04 × 10²¹ V/m² where it is small.", "Where the asymmetry is near 1, Vzz's sign and axis say little."]}, "run_times": {"this_property": ["r²SCAN single point with electric field gradients, 2 runs (16 atoms, spin-polarised): 50 s (560 k-points) and 76 s (1,248 k-points) on 16 vCPUs (AMD EPYC).", "r²SCAN single point (16 atoms, 560 k-points, spin-polarised): 50 s on 16 vCPUs (AMD EPYC).", "Together these used 47 vCPU-minutes."]}}